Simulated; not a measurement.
{"formula": "KCr5Te8", "space_group": "C2/m", "property": "electric field gradients and quadrupole couplings", "method": {"name": "r²SCAN+rVV10", "program": "dft", "known_error": "In our tests on 74 crystals, none a known magnet or with a U, 83 quadrupole couplings lay typically 10% from the measured ones, but small ones can be far off, and in four salts with nearly degenerate d orbitals Fe's Mössbauer splittings were mostly 1.6 to 3 times too large."}, "notes": ["The gradients are for atoms at rest. Vzz is the tensor's principal value of largest size. A coupling is the size of eQVzz/h, for the isotope's tabulated quadrupole moment Q (Stone, IAEA, INDC(NDS)-0833, 2021). A site's number counts its element's sites in the structure's order.", "Spin–orbit coupling is left out, which can move the gradients at and beside Te. In our tests it moved some heavy elements' by next to nothing, and Bi's in Bi₂Se₃ by over half.", "The gradients are those of the magnetic state, whose order, uneven filling of the orbitals or slight distortion can give a site a gradient or an asymmetry that the structure's symmetry forbids. Where it makes a site's atoms differ, the largest is given. An NQR line leaves out the hyperfine field of that order, which would split it.", "The remaining notes are on the crystal's structure and ground state.", "r²SCAN+rVV10 can give a metal moments that are too large, or that the real one lacks, and can choose the wrong order.", "r²SCAN's large moments on Cr made several metals' volumes over 5% too large in our tests."], "caution": "Some of these results are doubtful; see the notes after them.", "values": {"sites": {"K": {"Vzz_1e21_V_per_m2": -1.12, "asymmetry": 0.77, "Vzz_axis": "at 33° to its shortest bond (to Te)", "isotope": "39K", "quadrupole_coupling_size_MHz": 1.63, "highest_NQR_line_MHz": 0.889}, "Cr1": {"Vzz_1e21_V_per_m2": -1.38, "asymmetry": 0.81, "isotope": "53Cr", "quadrupole_coupling_size_MHz": 5.02, "highest_NQR_line_MHz": 2.77}, "Cr2": {"Vzz_1e21_V_per_m2": 0.51, "asymmetry": 0.29, "isotope": "53Cr", "quadrupole_coupling_size_MHz": 1.86, "highest_NQR_line_MHz": 0.943}, "Cr3": {"Vzz_1e21_V_per_m2": -1.01, "asymmetry": 0.62, "isotope": "53Cr", "quadrupole_coupling_size_MHz": 3.66, "highest_NQR_line_MHz": 1.94}, "Te1": {"Vzz_1e21_V_per_m2": 6.63, "asymmetry": 0.16}, "Te2": {"Vzz_1e21_V_per_m2": -5.93, "asymmetry": 0.48}, "Te3": {"Vzz_1e21_V_per_m2": -7.28, "asymmetry": 0.09}, "Te4": {"Vzz_1e21_V_per_m2": -5.77, "asymmetry": 0.75}}}, "structure": {"cell": {"a": 20.416, "b": 3.983, "c": 9.587, "beta": 104.84}, "sites": [["K", "2a", 0, 0, 0], ["Cr", "2d", 0, 0.5, 0.5], ["Cr", "4i", 0.158, 0, 0.4792], ["Cr", "4i", 0.2043, 0, 0.8319], ["Te", "4i", 0.0738, 0, 0.6585], ["Te", "4i", 0.2616, 0, 0.3436], ["Te", "4i", 0.3307, 0, 0.0078], ["Te", "4i", 0.4149, 0, 0.6795]], "relaxed_in": "r²SCAN+rVV10", "starting_structure": "a calculated one from the Materials Project"}, "ground_state": {"method": "r²SCAN+rVV10", "program": "dft", "energy_above_hull_meV_per_atom": 0, "magnetic_order": "ferromagnetic"}, "notes_on_the_results": {"notes": ["At Cr1, Cr2, Cr3, Te1, Te2, Te3 and Te4, a coarser mesh of k-points may change the gradient by up to a quarter, or by 0.04 × 10²¹ V/m² where it is small.", "Where the asymmetry is near 1, Vzz's sign and axis say little."]}, "run_times": {"this_property": ["r²SCAN+rVV10 single point with electric field gradients, 2 runs (14 atoms, spin-polarised): 88 s (240 k-points) and 2.3 min (560 k-points) on 16 vCPUs (AMD EPYC)."]}}